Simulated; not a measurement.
{"material": "amorphous Si₅₀La₂₁B₁₉P₁₀ oxide", "nominal_atomic_percent": {"B": 6.67, "La": 7.37, "O": 64.91, "P": 3.51, "Si": 17.54}, "how_its_cells_were_made": "The learned potential PET-MAD-S 1.6 cooled 6 melts of about 102 atoms (starting temperature 4100 to 4500 K) at 110 to 120 K/ps, with its pressure corrected to DFT's, to 45% of their starting temperature, and then to 300 K in a few ps. VASP, in r²SCAN+rVV10 without spin, then relaxed each glass's atoms and volume at 0 K. Springs kept the hot anions from pairing. So fast a quench leaves more disorder than a real glass has, and the composition may really crystallise or unmix.", "cell": "Number 6 of 6. One cell's values scatter about the glass's.", "atoms_in_the_cell": {"B": 7, "La": 7, "O": 67, "P": 4, "Si": 18}, "structure": {"method": "A learned potential's quench, last relaxed in r²SCAN+rVV10 by our DFT code.", "cubic_cell_side_angstrom": 11.213, "positions_angstrom": {"B": [[2.01, 8.03, 8.3], [5.58, 4.42, 4.89], [10.5, 0.34, 4.9], [3.55, 9.2, 7.72], [1.61, 7.62, 2.1], [8.57, 0.52, 0.55], [10.29, 10.55, 10.33]], "La": [[3.74, 5.81, 0.63], [10.53, 4.04, 4.04], [5.38, 1.94, 6.59], [3.71, 10.01, 4.03], [4.85, 5.87, 7.9], [10.86, 4.45, 0.11], [10.1, 6.36, 7.91]], "O": [[0.37, 0.01, 1.54], [0.43, 4.73, 9.06], [4.63, 3.44, 4.57], [3.75, 8.19, 0.54], [2.72, 10.56, 2.07], [9.26, 1.09, 1.57], [3.35, 5.3, 3.2], [2.44, 4.37, 7.3], [0.89, 7.41, 8.35], [3.16, 9.91, 6.51], [10.44, 10.22, 4.76], [7.03, 2.86, 9.83], [5.0, 1.0, 2.08], [5.5, 4.78, 10.4], [1.48, 6.45, 1.51], [0.99, 8.81, 1.67], [8.56, 2.18, 7.85], [7.95, 9.63, 5.12], [9.01, 3.27, 5.43], [2.34, 9.37, 8.78], [0.24, 5.25, 5.95], [2.9, 1.94, 3.37], [4.81, 7.32, 4.13], [8.48, 4.76, 8.52], [0.01, 2.79, 1.94], [4.79, 9.5, 8.18], [3.88, 3.47, 1.92], [10.67, 1.2, 3.81], [5.73, 0.76, 8.46], [5.57, 6.45, 1.72], [2.7, 1.55, 0.64], [9.81, 7.98, 3.87], [8.5, 7.9, 9.87], [1.26, 11.18, 7.56], [3.03, 5.66, 9.45], [4.71, 2.34, 10.57], [1.76, 11.1, 5.01], [7.62, 1.05, 5.68], [6.57, 7.34, 8.49], [9.14, 11.18, 10.67], [6.21, 5.08, 3.9], [9.59, 5.64, 2.59], [2.79, 6.22, 5.53], [1.81, 10.24, 10.96], [7.19, 0.43, 0.64], [2.77, 0.73, 9.38], [1.97, 3.87, 4.64], [7.06, 9.76, 9.15], [3.2, 1.24, 6.55], [3.23, 7.78, 7.63], [2.3, 3.26, 9.9], [5.01, 3.47, 8.4], [9.04, 7.94, 1.33], [10.2, 0.97, 6.1], [10.39, 6.56, 10.66], [5.62, 9.73, 1.78], [2.39, 7.79, 3.32], [9.53, 3.03, 10.29], [5.53, 10.92, 5.14], [10.49, 9.25, 10.7], [0.01, 11.18, 9.59], [6.22, 8.16, 10.86], [7.22, 0.07, 3.21], [7.47, 7.27, 3.33], [5.8, 4.58, 6.2], [9.67, 8.15, 6.5], [4.94, 10.4, 10.59]], "P": [[2.27, 0.05, 6.42], [1.52, 10.21, 1.22], [7.05, 8.27, 9.55], [5.6, 3.39, 9.81]], "Si": [[10.75, 1.28, 2.18], [3.11, 1.95, 10.35], [6.05, 6.54, 3.2], [5.58, 10.56, 9.09], [1.57, 10.81, 9.27], [1.8, 4.93, 5.9], [3.3, 3.61, 3.58], [3.64, 1.85, 1.92], [8.99, 7.14, 2.76], [2.0, 4.56, 8.9], [3.31, 6.64, 4.06], [9.47, 8.95, 5.15], [8.5, 3.27, 9.09], [8.9, 1.93, 6.29], [9.67, 7.9, 11.07], [5.02, 9.09, 0.36], [7.11, 10.95, 4.8], [6.29, 0.03, 1.9]]}}, "density": {"method": "The volume that VASP's r²SCAN+rVV10 gave after the learned potential's quench.", "known_error": "It was 4% from the measured density (root mean square) in 45 oxide glasses and dense films.", "g_per_cm3": 3.24}, "thermal_conductivity": {"method": "Calculated by the harmonic theory of Allen and Feldman, in r²SCAN+rVV10 without spin, by our plane-wave PAW DFT code. That relaxed the cell's atoms again at its volume, to 0.003 eV/Å, and found its force constants by perturbation theory, at 500 eV and Γ. They were interpolated to 4×4×4 wavevectors, with the long-ranged forces of the Born charges. A mode's diffusivity sums its couplings to the others by the heat flux, and we gave that sum's delta function a Gaussian's standard deviation of 1.4 meV, which is four spacings of the lower half of the modes. The modes have Bose–Einstein statistics, and the structure is frozen at every temperature. Anharmonicity, the long free paths of sound waves, any electrons' heat and a film's interfaces are left out.", "known_error": "It usually reads low, and it failed its check on films. For about 55 bulk oxide glasses at room temperature, it gave a median 0.8 of the measured value, and 0.65 to 1.1 for eight in ten. About a quarter of those were measured as diffusivities, which we multiplied by our own heat capacities. For 19 oxide and nitride films the median was 0.8 too, but that range was 0.5 to 1.6, and it predicted the changes between one laboratory's films no better than assuming none. In–Zn and In–Ga–Zn oxides read 0.45 to 0.75, and no oxide of Hf or Zr could be checked. Other temperatures are nearly unchecked, and the cold values can be much lower still, as Si₃N₄'s was at 100 K.", "at_300_k_w_per_m_k": 0.619, "along_x_y_and_z_at_300_k_w_per_m_k": [0.61, 0.6, 0.648], "by_temperature_w_per_m_k": {"100 K": 0.348, "150 K": 0.452, "200 K": 0.525, "250 K": 0.578, "300 K": 0.619, "400 K": 0.677, "500 K": 0.715, "600 K": 0.74}}, "dielectric_response": {"method": "Perturbation theory in r²SCAN+rVV10 by our DFT code, on a shifted 2×2×2 mesh, with the ions' part from the harmonic modes at Γ. One soft mode can dominate that part in a cell.", "known_error": "These weren't themselves checked against measurements. In 356 oxide cells both constants were a median 2% above those of a method in VASP, whose static constant erred by about 25% against measured oxides. That one was 1.6 to 1.8 times too high for five of nine films with much La or Zr, and only 0.4 to 0.6 of the four highest measured constants, those of Nb₂O₅, SrTa₂O₆, LaLuO₃ and a bismuth borate.", "electronic_dielectric_constant": 2.63, "static_dielectric_constant": 7.41, "mean_born_charges_e": {"B": 2.34, "La": 3.89, "O": -1.77, "P": 3.7, "Si": 3.34}}, "run_times": ["r²SCAN+rVV10 relaxation, perturbation theory with a field and Allen–Feldman sums in our DFT code (103 atoms): 522 s on 16 vCPUs (AMD EPYC)."]}